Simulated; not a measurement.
{"formula": "In2BP3O12", "space_group": "P6_3/m", "property": "an insulator's gap by self-consistent GW, with excitons in the screening", "method": {"name": "QSGW with the vertex, starting from the crystal as relaxed in r²SCAN", "program": "VASP 6.6.1; our DFT code", "as_run": ["QSGW with the vertex, by VASP on top of our DFT code's G₀W₀, on the structure that r²SCAN relaxed in our DFT code, without spin–orbit coupling or phonons. Starting from HSE06, the levels and orbitals are iterated in both G and the screening, first plainly and then with the attraction between electrons and holes in the screening."], "by_quantity": ["band gap, least direct gap: QSGW with the vertex"], "in_general": "Quasiparticle self-consistent GW, with a vertex that adds the attraction between electrons and holes to its screening, and so removes most of plain QSGW's excess. A like method missed measured gaps by 0.3 eV on average over 101 crystals (Großmann and colleagues, 2025). Spin–orbit coupling and phonons, which both narrow gaps, are left out. Our DFT code calculates the first step and VASP the further cycles. Our own scripts extrapolate the first step in plane waves and k-points, add the cycles' change, corrected for their coarse mesh, and interpolate onto denser bands.", "caveats": ["The vertex's step is from 2 k-points, with 116 filled bands and 43 empty ones. The numerical error is about ±0.39 eV, its largest part from the vertex's bands and cycles."]}, "notes": ["QSGW with the vertex, by VASP on top of our DFT code's G₀W₀, on the structure that r²SCAN relaxed in our DFT code, without spin–orbit coupling or phonons. Starting from HSE06, the levels and orbitals are iterated in both G and the screening, first plainly and then with the attraction between electrons and holes in the screening.", "The attraction between electrons and holes makes the electrons screen more strongly, and that is what narrows the gap."], "values": {"band_gap_by_QSGW_with_the_vertex_in_eV": 8.6, "least_direct_gap_by_QSGW_with_the_vertex_in_eV": 8.6}, "structure": {"cell": {"a": 8.205, "c": 7.8}, "sites": [["In", "4f", "1/3", "2/3", 0.0447], ["B", "2a", 0, 0, 0.25], ["P", "6h", 0.3501, 0.0417, 0.25], ["O", "6h", 0.0612, 0.1878, 0.25], ["O", "6h", 0.1244, 0.5131, 0.25], ["O", "12i", 0.1542, 0.735, 0.5866]], "relaxed_in": "r²SCAN", "starting_structure": "a measured one from the Crystallography Open Database"}, "notes_on_the_results": {"notes": ["Band gap by QSGW with the vertex: 8.60 eV, direct, at Γ. Other k-points, in another valley or along a flat band, lie so near an edge in energy that whether the gap is direct is too close to tell. Taken at face value, the valence band is 0.02 eV lower at a point near k = (0.3, 0, 0) than at Γ. Here k is in the reciprocal axes of the conventional cell.", "Between the two edge states HSE06 gives a gap of 6.06 eV, one step of GW from it gives 7.99, QSGW gives 9.04 and QSGW with the vertex gives 8.60.", "Spin–orbit coupling changes r²SCAN's gap by under 0.02 eV, which isn't included."], "on_the_method": {"uncertainty_of_the_calculation": {"band gap": "0.39 eV"}}}, "run_times": {"this_calculation": ["Our DFT code, G₀W₀@HSE06 quasiparticle energies with their ground state (36 atoms, 2×2×2 k-mesh, 1,149 bands, 100 eV screening cutoff): 38 s on 16 vCPUs (AMD EPYC).", "Our DFT code, G₀W₀@HSE06 quasiparticle energies with their ground state (36 atoms, 3×3×3 k-mesh, 1,149 bands, 100 eV screening cutoff): 71 s on 60 vCPUs (AMD EPYC).", "Our DFT code, G₀W₀@r²SCAN quasiparticle energies with their ground state, 2 runs (36 atoms, 1 k-point): 12 s (1,149 bands, 100 eV screening cutoff) and 25 s (1,243 bands, 105 eV screening cutoff) on 4 vCPUs (AMD EPYC).", "Our DFT code, G₀W₀@r²SCAN quasiparticle energies with their ground state (36 atoms, 1 k-point, 2,321 bands, 165 eV screening cutoff): 37 s on 16 vCPUs (AMD EPYC).", "Our DFT code, G₀W₀@r²SCAN quasiparticle energies with their ground state (36 atoms, 1 k-point, 4,462 bands, 260 eV screening cutoff): 39 s on 60 vCPUs (AMD EPYC).", "Our DFT code, r²SCAN single point with band energies (36 atoms, 3×3×3 k-mesh, bands at 5 k-points): 8 s on 4 vCPUs (AMD EPYC).", "Our DFT code, r²SCAN+SOC single point with band energies (36 atoms, 3×3×3 k-mesh, with a search for the band edges over many further k-points): 37 s on 16 vCPUs (AMD EPYC)."]}}